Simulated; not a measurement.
{"formula": "Ca3SiO4Br2", "space_group": "P-1", "property": "electric field gradients and quadrupole couplings", "method": {"name": "r²SCAN", "program": "dft", "known_error": "In our tests on 74 crystals, 83 quadrupole couplings of various elements lay typically 10% from the measured ones, and within 25% four times in five, though small ones can be far off."}, "notes": ["The gradients are for atoms at rest. Vzz is the tensor's principal value of largest size. A coupling is the size of eQVzz/h, for the isotope's tabulated quadrupole moment Q (Stone, IAEA, INDC(NDS)-0833, 2021). A site's number counts its element's sites in the structure's order.", "The remaining notes are on the crystal's structure and ground state.", "The gap in r²SCAN is typically 20 to 30% too narrow, by our tests."], "caution": "Some of these results are doubtful; see the notes after them.", "structure": {"cell": {"a": 5.962, "b": 7.598, "c": 8.407, "alpha": 103.02, "beta": 104.9, "gamma": 90.15}, "sites": [["Ca", "2i", 0.1231, 0.26, 0.0298], ["Ca", "2i", 0.3172, 0.9232, 0.7003], ["Ca", "2i", 0.321, 0.4252, 0.6988], ["Si", "2i", 0.3782, 0.746, 0.9876], ["O", "2i", 0.2145, 0.9142, 0.9665], ["O", "2i", 0.2169, 0.566, 0.9684], ["O", "2i", 0.3991, 0.2108, 0.8447], ["O", "2i", 0.4902, 0.7053, 0.8231], ["Br", "2i", 0.2055, 0.6011, 0.3963], ["Br", "2i", 0.2116, 0.0971, 0.3994]], "relaxed_in": "r²SCAN", "starting_structure": "a calculated one from the Materials Cloud three-dimensional crystals database, as copied in the data set Massive Atomic Diversity"}, "values": {"sites": {"Ca1": {"Vzz_1e21_V_per_m2": 5.75, "asymmetry": 0.9, "isotope": "43Ca", "quadrupole_coupling_size_MHz": 5.67, "highest_NQR_line_MHz": 1.11}, "Ca2": {"Vzz_1e21_V_per_m2": 3.9, "asymmetry": 0.95, "isotope": "43Ca", "quadrupole_coupling_size_MHz": 3.85, "highest_NQR_line_MHz": 0.744}, "Ca3": {"Vzz_1e21_V_per_m2": -3.95, "asymmetry": 0.98, "isotope": "43Ca", "quadrupole_coupling_size_MHz": 3.89, "highest_NQR_line_MHz": 0.749}, "Si": {"Vzz_1e21_V_per_m2": 1.77, "asymmetry": 0.2}, "O1": {"Vzz_1e21_V_per_m2": 3.58, "asymmetry": 0.19, "isotope": "17O", "quadrupole_coupling_size_MHz": 2.21, "highest_NQR_line_MHz": 0.659}, "O2": {"Vzz_1e21_V_per_m2": 3.59, "asymmetry": 0.23, "isotope": "17O", "quadrupole_coupling_size_MHz": 2.22, "highest_NQR_line_MHz": 0.66}, "O3": {"Vzz_1e21_V_per_m2": 4.69, "asymmetry": 0.36, "isotope": "17O", "quadrupole_coupling_size_MHz": 2.9, "highest_NQR_line_MHz": 0.849}, "O4": {"Vzz_1e21_V_per_m2": 3.25, "asymmetry": 0.26, "isotope": "17O", "quadrupole_coupling_size_MHz": 2.01, "highest_NQR_line_MHz": 0.596}, "Br1": {"Vzz_1e21_V_per_m2": -4.36, "asymmetry": 0.74, "Vzz_axis": "along b", "isotope": "79Br", "quadrupole_coupling_size_MHz": 32.5, "highest_NQR_line_MHz": 17.7}, "Br2": {"Vzz_1e21_V_per_m2": -4.39, "asymmetry": 0.66, "Vzz_axis": "along b", "isotope": "79Br", "quadrupole_coupling_size_MHz": 32.8, "highest_NQR_line_MHz": 17.5}}}, "ground_state": {"method": "r²SCAN", "program": "dft", "energy_above_hull_meV_per_atom": 17, "magnetic_order": "none"}, "notes_on_the_results": {"notes": ["By Löwdin's projections, Br1's p orbital along the axis of Vzz holds 1.86 electrons, and the two across it 1.82 each on average; Br2's p orbital along the axis of Vzz holds 1.86 electrons, and the two across it 1.82 each on average. These counts move charge from anions to cations, so they compare only between sites with like neighbours, and to about 0.03 electron. In our tests an imbalance of under 0.2 electron followed the gradient poorly.", "Where the asymmetry is near 1, Vzz's sign and axis say little.", "The remaining notes are on the crystal's structure and ground state.", "The crystal lies 17 meV per atom above another structure of this formula, one built by analogy with a form of Ca₃SiO₄Cl₂, in space group P2_1/c."]}, "run_times": {"this_property": ["r²SCAN single point with electric field gradients (20 atoms, 120 k-points): 10 s on 16 vCPUs (AMD EPYC).", "r²SCAN single point (20 atoms, 120 k-points): 14 s on 16 vCPUs (AMD EPYC).", "Together these used 6.4 vCPU-minutes."]}}